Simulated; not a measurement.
{"formula": "Y4NbN5", "space_group": "I4", "property": "optical response and colour of a metal", "method": {"name": "r²SCAN", "program": "dft", "known_error": "In our tests on 21 metals, its reflectance near 633 nm missed the measured one by 4 percentage points in the median, but by 19 to 28 in copper, TiN and AuAl₂, and in an earlier test by 38 in VN."}, "notes": ["The spectrum is that of independent particles, without local fields or spin–orbit coupling. The free electrons' damping isn't calculated, but taken as 0.1 eV. The transitions between bands are smeared by 0.1 eV, and their lifetimes, which would smooth peaks and dips, are left out.", "A reflectance is a flat surface's at normal incidence, and the colour is that of its mirror reflection in daylight. They and ε are means over polarisations. The film is free-standing and has that mean ε, and the sunlight is AM1.5G. The sphere is far smaller than the wavelength, and a value for a range is a mean over photon energy. The dip is the lowest clear local minimum from 390 to 750 nm, and its place is only rough.", "The lowest plasmon is taken as the first energy at which ε₁ rises through zero with an ε₂ under 2, or under 5 if that zero is sharp. The strongest peak of energy loss can lie far higher."], "values": {"unscreened_plasma_energy_of_free_electrons_eV": 4.25, "least_unscreened_plasma_energy_over_polarisations_eV": 3.98, "polarisation_of_plasmon_and_onset": "along c", "lowest_plasmon_eV": 1.77, "interband_onset_eV": null, "width_of_clear_window_above_plasmon_eV": 0.0, "reflectance_percent": {"450 nm": 20, "550 nm": 12, "633 nm": 14, "650 nm": 15}, "permittivity_at_633_nm": {"ε1": 1.1, "ε2": 2.3}, "dip_in_reflectance": {"wavelength_nm": 560, "reflectance_percent": 11}, "interband_ε2": {"0.5 eV": 42, "0.75 eV": 11, "1 eV": 5.7, "1.25 eV": 3.0, "1.5 eV": 2.3, "2 eV": 2.1, "3 eV": 3.3, "5 eV": 5.0}, "colour_CIELAB": {"L*": 42, "a*": 8, "b*": -15, "C*": 17}, "sunlight_absorbed_by_an_opaque_piece_percent": 53, "daylight_through_a_10_nm_film_percent": 79, "width_of_hyperbolic_range_eV": 0.0, "absorption_of_a_small_sphere_in_water_um2_per_um3": {"400 to 700 nm": 13, "700 to 1350 nm": 26}, "mean_interband_ε2_from_800_to_2500_nm": 9.2}, "structure": {"cell": {"a": 7.525, "c": 4.827}, "sites": [["Y", "8c", 0.1005, 0.2993, 0], ["Nb", "2a", 0, 0, 0.4708], ["N", "2a", 0, 0, 0.0387], ["N", "8c", 0.0948, 0.2829, 0.4963]], "relaxed_in": "r²SCAN", "starting_structure": "a calculated one from the Alexandria database"}, "ground_state": {"method": "r²SCAN", "program": "dft", "energy_above_hull_meV_per_atom": 73, "magnetic_order": "none"}, "notes_on_the_results": {"notes": ["The free electrons' plasma energy is 4.25 eV (4.0 across c and 4.7 along c). The plasmon is given for light polarised along c, where the crystal conducts best. With the transitions between bands, the lowest plasmon lies at 1.77 eV, where that polarisation's ε₁ rises through zero and ε₂, with the free electrons' part, is 1.7. By axis, the lowest plasmons are: none under 8 eV (a zero at 1.86 eV is too damped) across c and 1.77 eV along c.", "Up to 8 eV, the mean ε₂ of the transitions between bands has a local peak of 7.5 at 6.4 eV. For light polarised along c, the ε₂ of the transitions between bands is already over 1 at 0.3 eV, the lowest energy that is looked at, so no onset is given. It is over 1 at the plasmon, so no clear window, in which it would stay under 1, opens there.", "At 633 nm, depending on the polarisation, it reflects 16% across c and 10% along c, a contrast of 6 points.", "Between 0.5 and 5 eV, a small sphere of it in water absorbs with its most prominent peak at 1.56 eV, where its cross-section for each volume is 62 μm² per μm³ and ε is −2.8 + 2.0i for the polarisation that absorbs most. The sphere's plasmon needs ε₁ near −3.5 and a small ε₂.", "From 1.77 eV to 1.85 eV, ε₁ is negative for one polarisation and positive for another. But to count as hyperbolic it has to be larger in size than ε₂ in both, and no such range is 0.05 eV wide. Within that stretch it comes nearest at 1.81 eV, where ε is −0.45 + 2.4i across c and 0.42 + 1.8i along c."]}, "run_times": {"this_property": ["r²SCAN single point with independent-particle optics (10 atoms, 500 k-points, 250-point k-mesh for the optics, 112 bands, k·p interpolation between the k-points): 92 s on 4 vCPUs (AMD EPYC)."]}}